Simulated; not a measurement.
{"formula": "MgPuF6", "space_group": "Fm-3m", "property": "band gap", "method": {"name": "HSE06, without phonons or spin–orbit coupling", "program": "dft", "known_error": "We have no test on such magnets, and in our tests on four magnetic dioxides of actinides HSE06 missed the measured gap by 0.3 eV on average."}, "notes": ["The least direct gap is taken within one spin.", "Spin–orbit coupling, which is left out, splits a partly filled f shell, and may change this gap markedly.", "The remaining notes are on the crystal's structure and ground state.", "A partly filled 5f shell has several states in r²SCAN, and a calculation can end in one that is up to 0.1 eV per atom above the lowest, with another gap and another ranking of the magnetic orders.", "r²SCAN puts the filled 5f levels of plutonium too high and the empty ones too low, so the real gap may be much wider than r²SCAN's, as it was by 1.5 to 2 eV in our tests of three dioxides.", "r²SCAN can choose the wrong magnetic order, or give one to a crystal that really has none."], "caution": "The crystal's structure or ground state is in some doubt; see the notes after the results.", "structure": {"cell": {"a": 8.281}, "sites": [["Mg", "4a", 0, 0, 0], ["Pu", "4b", 0.5, 0.5, 0.5], ["F", "24e", 0.2393, 0, 0]], "relaxed_in": "r²SCAN", "starting_structure": "a calculated one from the Open Quantum Materials Database"}, "values": {"band_gap_eV": 3.86, "gap_type": "indirect, but nearly direct", "least_direct_gap_eV": 3.87, "least_direct_gap_at": "L", "band_gap_with_spin_orbit_eV": null}, "ground_state": {"method": "r²SCAN", "program": "dft", "energy_above_hull_meV_per_atom": 58, "band_gap_eV": 1.44, "band_gap_with_spin_orbit_eV": 1.3, "magnetic_order": "ferromagnetic", "kind_of_order_is_decided_in_this_method": false}, "notes_on_the_results": {"notes": ["Both edges belong to the majority spin.", "HSE06 with spin–orbit coupling isn't set up here for magnets. The change that the coupling makes in r²SCAN would leave a gap of 3.72 eV, but what it does to this partly filled shell there needn't hold in HSE06.", "The remaining notes are on the crystal's structure and ground state.", "The ground state's moments on plutonium are the spins alone, without the orbital moments that spin–orbit coupling brings. The real moments on plutonium, and their order, may be quite different, or they may vanish.", "The magnetic order is undecided, since the lowest states are too close to rank with confidence.", "The gap depends on the order: in r²SCAN and on the same k-points, another state, with opposed spins and no net moment, has a gap that is 0.09 eV wider.", "A distortion to a lower symmetry strains the crystal by up to 2.5% and shifts atoms by up to 0.03 Å, which is averaged out in the structure that is given."]}, "run_times": {"this_property": ["HSE06 single point with band energies, 2 runs (8 atoms, 4×4×4 k-mesh, bands at 1 k-point, spin-polarised): 81 to 95 s each on 16 vCPUs (Intel Xeon).", "PBEsol+U single point, 2 runs (8 atoms, 16 k-points, spin-polarised): 5 to 6 s each on 4 vCPUs (Intel Xeon).", "PBEsol+U search for the lowest filling of the orbitals (8 atoms, 16 k-points, spin-polarised, light settings): 19 s on 4 vCPUs (Intel Xeon).", "Together these used 49 vCPU-minutes."]}}